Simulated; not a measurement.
{"step": "SiI3CH3* → CH3* + SiI3*", "face": "ZrSi₂(021)", "about": "Part of a network of reactions for the thermal atomic layer deposition of ZrSi2 on itself. The slab was cut from the crystal at rev-vdW-DF2's lattice (a = 3.698, b = 14.789, c = 3.674 Å), and is 8.9 Å thick, with its lowest 56% of atoms held and Si outermost. In rev-vdW-DF2 it had the lowest surface energy, by only 2.8%, of 36 endings of 9 low-index faces that aren't polar, each in its smallest cell, at chemical potentials midway between those of the film's equilibria with its two neighbouring solids. In rev-vdW-DF2's tests of this slab with Cl, CO and an adatom, a finer k-mesh than the energies' moved an energy of adsorption by up to 0.02 eV (1.3%), a wider cell (where the site was the same) by 0.03 eV (2.3%), and more held layers by 0.10 eV (7.1%), where the percentages are of those energies' mean size. By rev-vdW-DF2's static energies this ending would take up more Si even at the film's Si-poor limit, so a lone fragment here binds to a face that would probably be partly covered.", "method": "Plane-wave PAW DFT in our DFT code. rev-vdW-DF2 made the structures and vibrations, from starts that learned potentials proposed, and r²SCAN+rVV10, optB88-vdW and RPBE are single points on those structures. optB88-vdW is close kin to rev-vdW-DF2, so their agreement shows little, and RPBE has no dispersion, so it binds large fragments too weakly. A star marks what is adsorbed. Each fragment is alone in its cell on a clean face, where a film that grows is crowded and rough. Energies are electronic, with no zero-point energy unless they say so. The slab is Zr18Si36, with its lowest 30 atoms held, in a cell of 0.92 nm² by 27.5 Å, with a dipole correction. Its k-mesh is 2×2 shifted for structures and 3×3 for energies, which are extrapolated from a Gaussian smearing of 0.2 eV. Each energy had a search for lower electronic states. rev-vdW-DF2's also tested for a magnet, and the other methods have spin only where it found one. Wavenumbers are with the slab held still, so by the reduced mass the stretch of a bond to one of its atoms is too low, by up to about half where that atom is much the lighter. Reactants and products are each at their lowest found, and apart, from runs that aren't among those timed here. For a metal complex that any cycle doses, a whole silane, H2, O2, O3 and N2O, that is only among the forms in which it lands from the gas. Free molecules and solids were relaxed in rev-vdW-DF2 too, in cells and meshes of their own, and each method has one cutoff for them and the slab. Atoms count as bonded within 1.22 times the sum of their covalent radii plus 0.1 Å, and hollows of different stacking aren't told apart.", "search": "The learned potential PET-MAD began 36 scans and 80 guesses with the bonds half made, and refined the lowest. Another learned potential climbed from 32 copies of the lowest tops. DFT tried 3 of the lowest paths, and a lower one may exist. Moves between sites and conformers are taken to be faster than the step. One calculator jumped between all these structures, which is the likely cause of any warning on its trajectory's energy.", "known_errors": ["Against 15 barriers of small molecules on Ru, Rh, Ir and NiAl, derived from measurements (three are those of functionals that match molecular beams, one of them RPBE), the mean absolute error was 0.41 eV (46% of the mean size) in rev-vdW-DF2, 0.50 (55%) in r²SCAN+rVV10, 0.35 (39%) in optB88-vdW and 0.16 (18%) in RPBE. On average rev-vdW-DF2 put the 7 from the gas 0.56 eV (77%) too low, the 5 splittings on the surface 0.29 eV (31%) too low and the 3 recombinations 0.28 eV (22%) too high. In rev-vdW-DF2, 29 differences between them of over 0.2 eV (0.87 on average) were 58% off, and 86% had the right sign. So rev-vdW-DF2 missed our pass mark (0.2 eV and 25%, with differences under 50% off and 85% right in sign). RPBE met it. Trends between faces are barely tested. No measured case had a halogen, a precursor or a large ligand, or was on Mo or a silicide.", "A random 162 steps were searched again on PET-MAD alone, about three times as hard and from another seed. In rev-vdW-DF2 its top was over 0.1 eV lower (about 14% of a typical barrier) in 24, and that much higher in 11. Only 10 of the lower ones were converged saddles that lead to the products, and those were at most 0.5 eV lower.", "As a test of the program alone, VASP made r²SCAN+rVV10 single points on the same structures for 1099 steps of smaller fragments without spin. Its barriers differed from our DFT code's by a mean 0.004 eV (0.6% of their mean size), and by at most 0.03."], "outcome": "On the lowest proposed path DFT couldn't converge this step's saddle, so the barrier is only an estimate, which may be too high or too low. The top is no stationary point: DFT relaxed it with its reacting coordinates held where PET-MAD's path was highest, and with springs on any other bond within the adsorbate that was about to part. Its distances from the slab were held too, as a first relaxation slid away from that point or was otherwise unsound. ", "reaction_energy_eV": {"rev-vdW-DF2": -1.17, "r²SCAN+rVV10": -1.31, "optB88-vdW": -1.09, "RPBE": -0.96, "range": "0.35 eV, 31% of their mean size (0.22 eV without RPBE)", "signs": "agree"}, "in_rev-vdW-DF2": {"apart": {"SiI3CH3*": "I to 1 Zr (×2)", "CH3*": "C to 1 Si and 1 Zr; H to 1 Zr", "SiI3*": "Si to 1 Si; I to 1 Zr (×2)"}, "at_the_top": {"bonds_to_the_slab_Å": {"Si5–Si(s)": [2.57], "I6–Zr(s)": [2.97], "I6–Si(s)": [3.12], "I7–Zr(s)": [3.05]}, "own_bonds_Å": {"C1–H2": 1.1, "C1–H3": 1.1, "C1–H4": 1.1, "C1–Si5": 1.94, "Si5–I6": 2.82, "Si5–I7": 2.69, "Si5–I8": 2.59}, "bader_charge_e": -0.43, "bader_charges_e": {"C1": -0.68, "H2": 0.04, "H3": 0.02, "H4": 0.02, "Si5": 1.27, "I6": -0.33, "I7": -0.36, "I8": -0.41}, "work_function_eV": {"clean": 4.95, "with_it": 5.21}, "d_band_centre_of_the_bonded_atoms_when_clean_eV": 1.3, "largest_move_of_a_slab_atom_Å": 0.19, "wavenumbers_cm-1": "18i 19 26 42 47 54 71 82 100 101 149 185 222 238 281 584 726 751 1188 1366 1392 2920 3001 3025", "structure_Å": "C1 0.00 0.00 2.84; H2 -0.07 0.29 3.89; H3 -0.55 0.73 2.22; H4 1.06 0.00 2.52; Si5 -0.72 -1.77 2.51; I6 0.95 -3.93 1.83; I7 -3.32 -1.61 1.85; I8 -1.10 -2.66 4.91; Si(s) -0.36 -1.19 0.04; Zr(s) 0.06 -3.80 -1.00; Si(s) 2.35 -5.37 -0.55; Zr(s) -2.88 -1.84 -1.16"}}, "notes": ["SiI3CH3* is taken as it lands from the gas, with no full bond from its Si to the slab. A form with one may be much lower, and may be the one in which it lands on another face.", "Past the top further bonds part, to give CH3* + SiI* + 2 I*, so the path doesn't end at the equation's products, and any backward rate follows only from detailed balance.", "In RPBE the reactant lies above the free molecule at this structure, so that method's rates here mean little."], "run_times": ["a search for a fragment's poses with the learned potential PET-MAD (62 atoms): 564 s on 16 vCPUs (Intel Xeon).", "a search for a step's saddles with the learned potential PET-MAD (62 atoms): 2,172 s on 16 vCPUs (AMD EPYC).", "rev-vdW-DF2 search for a saddle and its ends in our DFT code, with the learned potential PET-MAD choosing the steps (62 atoms): 2,214 s on 16 vCPUs (Intel Xeon).", "rev-vdW-DF2 relaxation of a slab in our DFT code (54 atoms): 18 s on 16 vCPUs (AMD EPYC).", "rev-vdW-DF2 single point on a slab in our DFT code, with a search for lower electronic states, 3 runs (54 to 62 atoms): 10 to 330 s each on 16 vCPUs (AMD EPYC, Intel Xeon).", "r²SCAN+rVV10 single point on a slab in our DFT code, with a search for lower electronic states, 2 runs (54 to 62 atoms): 128 to 227 s each on 16 vCPUs (AMD EPYC, Intel Xeon).", "optB88-vdW single point on a slab in our DFT code, with a search for lower electronic states, 2 runs (54 to 62 atoms): 25 to 75 s each on 16 vCPUs (AMD EPYC, Intel Xeon).", "RPBE single point on a slab in our DFT code, with a search for lower electronic states, 2 runs (54 to 62 atoms): 41 to 42 s each on 16 vCPUs (AMD EPYC, Intel Xeon).", "searches for saddles and their ends with a learned potential, and not DFT (62 atoms): 21 s on one shared H100.", "rev-vdW-DF2 relaxation of a held top in our DFT code, with the learned potential PET-MAD choosing the steps (62 atoms): 109 s on 16 vCPUs (Intel Xeon).", "rev-vdW-DF2 force constants of an adsorbate by finite differences in our DFT code, 2 runs (62 atoms): 193 to 570 s each on 16 vCPUs (AMD EPYC, Intel Xeon)."]}